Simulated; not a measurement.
{"film": "amorphous In–Zn oxide (In:Zn = 2:1)", "defect": "one added H", "method": "Plane-wave PAW DFT in VASP 6.6.1, with the potentials In_d, Ga_d_GW, Zn, O and H, at 450 eV, in a periodic amorphous cell of about 72 metal atoms, made self-consistent at the one k-point (¼, ¼, ¼). Each run begins with a rough one in PBEsol, which in a charged cell gives a BRMIX warning, as it starts from neutral atoms. Every run is a single point at a structure that r²SCAN relaxed in our DFT code, in a cell that a learned potential had quenched. A defect's structure is a minimum from a search about one site. It needn't be the lowest there, nor its charge the stable one. The cell has one defect for about 100 O, and a uniform background cancels any charge. Its O are matched to the perfect film's by the least movement, which also names any vacant site, and a distance from the defect is from the nearest of that site and its H. r²SCAN and LAK are meta-GGAs, and HSE06 is a screened hybrid. A shift is a core electron's binding energy, as XPS sees it, less its element's mean in the perfect cell. An initial-state shift has no hole, and is that of the depth of r²SCAN's 1s level, for the metals too. A shift with the hole comes from the cost in total energy of taking an electron from one atom's O 1s, In 3d, Ga 2p or Zn 2p shell and out of the cell, while the valence electrons relax, without spin, and the atoms and the other core electrons are held. That cost less the 1s level's depth is set against its mean over eight O, or two atoms of that metal, drawn at random from the perfect cell, and the difference is added to the initial-state shift. A defect's cell is aligned with the perfect one on the levels of the half of the atoms that lie furthest from the defect. The atoms described are any hydroxyl's O, the nearest metal to any H on metal and, where electrons are trapped, the nearby metal or pair of metals whose spheres gain most s electrons in r²SCAN. Beside an H, those must also match the metals that hold the electrons in our DFT code. If that leaves no O or no metal, the most changed one is added, which is that within 4 Å whose 1s level the defect moves most, up or down. In, Ga and Zn count as bonded to O within 2.65, 2.35 and 2.5 Å, and to H within 2.45, 2.2 and 2.25, and H to O within 1.3.", "film's_making": "The film is modelled by 8 cubic, periodic and stoichiometric cells of 168 atoms, with no surface and no hydrogen of their own. A learned potential cooled each from a melt, at 30 K/ps from 1,900 to 700 K, at no pressure. Most compositions were cooled more slowly, but those like this one then tend to crystallise. r²SCAN relaxed the cells to zero pressure, though a cube keeps a shear stress of about 1 GPa, and aged them: it put a vacancy (neutral, and +2) or a proton at each O, or a hydride beside each metal atom, relaxed, undid that and relaxed again, and kept any form that was over 0.04 eV lower with no O–O or metal–metal bond. A wider search can still find lower ones. A sputtered or ALD film isn't made so, and its structure may differ.", "known_errors": "An initial-state shift can have the wrong sign beside a defect: in our first 450 or so defects, r²SCAN's hole added 0.4 to 1.0 eV at a hydroxyl, and took 0.3 to 1.0 eV from a metal with trapped electrons, 0.2 ± 0.1 from a hydride's metal and 0.1 ± 0.2 from an O beside a vacancy. Beside a charged defect that was alone, with no free carriers, the shifts would be roughly 0.2 eV higher for each positive charge and lower for each negative one, which can be 100% of them, and that isn't added. The few drawn atoms leave the zero of the shifts with a hole unsure by about 0.04 eV, or 8% of a shift of 0.5 eV. In five defects' cells, a cutoff of 600 eV or four k-points moved r²SCAN's shifts by at most 0.01 eV, or 2% of their mean size. Between gases, such shifts were within about 5% of those of PySCF with all electrons, though each metal had only two or three gases. No larger cell was tried, and no second code has repeated a film.", "lab_check": "Against hydroxyls' measured O 1s shifts in eight crystalline hydroxides and oxyhydroxides, r²SCAN's were 14% (0.16 eV) off on average, mostly too small, which passes our bar of 25%. LAK's and HSE06's were 12% off. In amorphous InGaZnO₄, ZnGa₂O₄ and ZnAl₂O₄, seven separations of O 1s from a metal's line, less the same in that metal's own oxide, were 92% (0.23 eV) off in r²SCAN, which misses that bar, though the sources themselves scatter by 0.1 to 0.3 eV. The shifts of metal–metal bonds in GaSe and InSe had the right sign and were 33% too small, but are too few for a test. No shift at a vacancy or a hydride was checked.", "series": "XPS shifts: added H atoms in amorphous In–Zn oxide (In:Zn = 2:1)", "cell": {"name": "cell 5, site 150", "atoms_with_no_defect": "In48 Zn24 O96", "side_Å": 12.98, "film's_density_g/cm³": 6.48}, "charge": "−1", "hydrogen_is": "H on metal", "atoms_within_4_Å_of_the_defect_or_described_below,_by_their_numbers_in_this_cell,_xyz_in_Å": "H 168: 0.00 0.00 0.00; In 46: 1.48 1.13 0.15; In 6: 0.52 -1.30 -1.31; In 0: -2.44 0.60 0.37; O 117: 0.80 -2.42 0.46; O 122: -2.07 -1.43 -0.62; O 113: -1.59 -0.19 2.06; O 150: 0.41 2.35 -1.27; O 75: 2.27 -0.10 -1.65; O 81: 0.57 2.11 1.89; O 110: 2.85 -0.40 1.01; O 138: -2.16 1.23 -1.78; In 8: -1.52 -2.33 1.38; O 86: -0.48 -0.72 -3.05; In 31: 1.79 -1.89 2.22; Zn 60: -2.54 -0.68 -2.42; In 1: -0.40 0.89 3.46; O 157: -2.27 2.70 0.77; In 36: -0.46 1.48 -3.34; In 19: -1.49 3.37 -1.16; Zn 50: 3.64 -1.21 -0.64; O 97: 3.02 2.53 -0.10; O 158: 1.34 -0.52 3.69; O 133: -0.18 -2.60 2.99; O 107: 1.09 -3.12 -2.24", "about_this_form": ["This form is a minimum in r²SCAN, but not in HSE06. Relaxing it in HSE06 in our DFT code led to another structure, with a move of 0.8 Å. All values here, HSE06's included, are at r²SCAN's structure.", "This form came from a search for H on metal, which usually isn't the lowest at this charge: in r²SCAN a hydroxyl beside a metal–metal bond is often lower.", "The film doesn't go back once this defect is undone, so its changes include a lasting rearrangement."], "atoms": [{"line": "O 1s of atom 150", "is": "the most changed O within 4 Å", "neighbours_(and_how_many_O_each_metal_has)": "In at 2.16 Å (5 O), In at 2.16 Å (6 O), In at 2.22 Å (5 O), In at 2.41 Å (6 O)", "from_the_defect_Å": 2.7, "in_the_perfect_film": "In at 2.03 Å (5 O), In at 2.15 Å (6 O), In at 2.18 Å (6 O)", "moved_from_there_Å": 1.83, "initial-state_shift_in_r²SCAN_eV": -0.48, "of_which_the_change_from_the_perfect_film_eV": -0.28, "shift_with_the_hole_eV": {"r²SCAN": -0.49, "LAK": -0.49, "HSE06": -0.5}}, {"line": "In 3d of atom 46", "is": "the nearest metal to an H on metal", "neighbours": "O at 2.09, 2.16, 2.19, 2.23 and 2.32 Å; H at 1.87 Å; nearest metal In at 3.00 Å", "from_the_defect_Å": 1.87, "in_the_perfect_film": "O at 2.03, 2.05, 2.13, 2.14 and 2.41 Å; nearest metal In at 3.09 Å", "moved_from_there_Å": 0.2, "initial-state_shift_in_r²SCAN_eV": 0.07, "of_which_the_change_from_the_perfect_film_eV": -0.04, "shift_with_the_hole_eV": {"r²SCAN": 0.01, "LAK": -0.01, "HSE06": -0.03}}], "other_atoms_within_4_Å": {"columns": "the atom (and its neighbours), its distance from the defect in Å, its initial-state shift in r²SCAN, and the change in that from the perfect film, in eV", "rows": ["In 6 (4 O and 1 H, was 6 O) 1.92 0.26 0.35", "In 0 (5 O, was 6 O) 2.54 0.25 0.38", "O 117 (In4) 2.59 0.33 -0.09", "O 122 (In2Zn2, was In3Zn2) 2.59 0.19 -0.03", "O 113 (In3Zn) 2.61 -0.11 0.18", "O 75 (In2Zn2) 2.81 -0.04 0.10", "O 81 (In4) 2.89 0.01 -0.13", "O 110 (In2Zn2) 3.05 0.47 -0.16", "O 138 (In4Zn) 3.06 0.19 0.12", "In 8 (6 O) 3.11 -0.15 0.07", "O 86 (In3Zn) 3.17 0.43 0.15", "In 31 (5 O) 3.42 -0.01 -0.01", "Zn 60 (5 O) 3.58 0.08 -0.01", "In 1 (6 O) 3.60 -0.45 -0.02", "O 157 (In3Zn) 3.61 -0.17 -0.17", "In 36 (6 O, was 5 O) 3.68 -0.01 -0.05", "In 19 (6 O, was 5 O) 3.87 -0.17 -0.67", "Zn 50 (4 O) 3.89 0.23 0.06", "O 97 (In3Zn, was In3) 3.94 -0.03 -0.25", "O 158 (In3Zn) 3.96 -0.12 0.05", "O 133 (In3Zn) 3.97 -0.33 0.05", "O 107 (In3Zn) 3.99 0.09 0.00"]}, "initial-state_shifts_in_r²SCAN_of_the_cell's_96_O": {"mean_change_from_the_perfect_film_of_the_14_within_4_Å_eV": -0.03, "greatest_eV": {"here": 0.61, "at_the_same_sites_in_the_perfect_film": 0.73}, "number_over_+0.8_eV": {"here": 0, "at_the_same_sites_in_the_perfect_film": 0}}, "rough_addition_to_the_shifts_beside_the_defect_if_it_were_alone,_with_no_background_or_free_carriers,_as_a_point_charge_in_the_film's_calculated_static_permittivity_eV": -0.18, "mean_seconds_for_one_hole_on_16_vCPUs,_with_the_last_two_starting_from_r²SCAN's_orbitals": {"the start in PBEsol": 228, "r²SCAN": 600, "LAK": 534, "HSE06": 2236}, "run_times": ["r²SCAN ground state, with core levels and field gradients, in VASP, 2 runs (168 to 169 atoms): 785 to 818 s each on 16 vCPUs (AMD EPYC).", "single points with a core hole in r²SCAN, then LAK, then HSE06, in VASP, 2 runs (169 atoms): 3,552 to 3,647 s each on 16 vCPUs (AMD EPYC).", "LAK ground state, with core levels and field gradients, in VASP (169 atoms): 689 s on 16 vCPUs (AMD EPYC).", "HSE06 ground state, with core levels and field gradients, in VASP (169 atoms): 3,621 s on 16 vCPUs (AMD EPYC)."]}